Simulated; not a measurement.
{"formula": "RuXeF7", "space_group": "P2_1/c", "property": "effective masses", "method": {"name": "r²SCAN+rVV10 without spin–orbit coupling or phonons, as the bare bands' conductivity masses, averaged over each edge's carriers at 300 K", "program": "The DFT code and BoltzTraP2 26.3.1"}, "notes": ["A carrier's mass is the harmonic mean over directions.", "The distance to the next band is the least at one k-point, among the states within 0.1 eV of the edge.", "Spin–orbit coupling on its heavy atoms can change the masses markedly.", "The moments are held in their order, which a real crystal may have lost at 300 K. Another order, even of nearly the same energy, can halve or double a heavy mass.", "Values are capped at 50 mₑ. A heavier mass is only rough, and the interpolation's noise can make it far too light.", "Coordinates of k are in the reciprocal axes of the conventional cell.", "The remaining notes are on the crystal's structure and ground state.", "Without a U, the gap in r²SCAN+rVV10 of a compound with moments on an open d shell can be several times too narrow.", "The magnetic orders were compared without spin–orbit coupling, which is strong on Ru, and can change which is lowest.", "r²SCAN+rVV10 can choose the wrong magnetic order, or give one to a crystal that really has none."], "caution": "Some of these results are doubtful; see the notes after them.", "structure": {"cell": {"a": 6.552, "b": 11.589, "c": 9.838, "beta": 127.96}, "sites": [["Ru", "4e", 0.0363, 0.0362, 0.2574], ["Xe", "4e", 0.4149, 0.7286, 0.2327], ["F", "4e", 0.0037, 0.6613, 0.3757], ["F", "4e", 0.0659, 0.5825, 0.8941], ["F", "4e", 0.1325, 0.0612, 0.9312], ["F", "4e", 0.1785, 0.1386, 0.4407], ["F", "4e", 0.3067, 0.5749, 0.3062], ["F", "4e", 0.3523, 0.5001, 0.8132], ["F", "4e", 0.4737, 0.1428, 0.8301]], "relaxed_in": "r²SCAN+rVV10", "starting_structure": "a measured one from the Crystallography Open Database"}, "values": {"electron_mass_mₑ": "over 50", "electron_masses_by_direction_mₑ": {"at 9° from the normal to the bc plane": "over 50", "along b": "over 50", "at 9° from c": "over 50"}, "electron_density_of_states_mass_mₑ": 25, "effective_density_of_conduction_states_at_300_K_per_cm3": 3.1e+21, "conduction_bottom_at": "zone-boundary point k = (0.5, 0.5, 0)", "distance_to_the_next_conduction_band_of_its_spin_eV": 0.0, "hole_mass_mₑ": "over 50", "hole_masses_by_direction_mₑ": {"along b": "over 50", "at 9° from c": "over 50", "at 9° from the normal to the bc plane": "over 50"}, "hole_density_of_states_mass_mₑ": 33, "effective_density_of_valence_states_at_300_K_per_cm3": 4.8e+21, "valence_top_at": "near k = (0.19, 0.5, −0.42)", "distance_to_the_next_valence_band_of_its_spin_eV": 0.0}, "ground_state": {"method": "r²SCAN+rVV10", "program": "dft", "energy_above_hull_meV_per_atom": 0, "magnetic_order": "antiferromagnetic"}, "notes_on_the_results": {"notes": ["Electrons, whose edge lies at the zone-boundary point k = (0.5, 0.5, 0): 61 mₑ at 9° from the normal to the bc plane, 270 along b and 430 at 9° from c, with a harmonic mean of 130. Their density-of-states mass, with all bands and valleys, is 24.6 mₑ. At the edge's own wavevector, the next band of its spin lies 0.03 eV higher. Among the states within 0.1 eV of the edge, that vertical distance falls to zero.", "The valence band comes within 0.02 eV of its top at the zone-boundary point k = (0.5, 0.5, 0) too.", "Holes, whose edge lies at a point near k = (0.19, 0.5, −0.42): 440 mₑ along b, 610 at 9° from c and 960 at 9° from the normal to the bc plane, with a harmonic mean of 600. Their band comes within 0.02 eV of that edge at the zone-boundary point k = (0.5, 0.5, 0), where the gap counts as direct. Their density-of-states mass, with all bands and valleys, is 33.2 mₑ. At the edge's own wavevector, the next band of its spin lies 0.01 eV lower. Among the states within 0.1 eV of the edge, that vertical distance falls to zero.", "The gap of these bands, 1.94 eV, is well under HSE06's, 3.59, so their edges may be other states than the real ones, or have other shapes.", "A check of the slopes at some points suggests that the interpolation makes the electrons about 12% too heavy.", "The remaining notes are on the crystal's structure and ground state.", "Its volume ends 8% smaller and its cell's a ends 10% shorter than in the measured structure from which it began. The calculation leaves out thermal and zero-point expansion."], "on_the_method": {"known_error": "We have no test on magnets or on crystals of molecules or on bands as narrow as its electrons' and holes', whose masses depend strongly on the functional, and whose real carriers often hop as small polarons."}}, "run_times": {"this_property": ["r²SCAN+rVV10 single point with band energies, 7 runs (36 atoms, 72 k-points, spin-polarised): from 48 s (bands at 36 k-points) to 8.1 min (bands at 160 k-points) on 16 vCPUs, summing to 24 min.", "BoltzTraP2, band interpolation and Boltzmann transport (36 atoms, 24 bands, 36 irreducible k-points): 6 s on 4 vCPUs (Intel Xeon).", "Together these used 6.4 vCPU-hours."]}}